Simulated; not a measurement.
{"formula": "Sr4CuMn2O9", "space_group": "P1", "property": "Bader charges", "method": {"name": "r²SCAN+U (U = 3 eV on Cu and 1.7 eV on Mn), with Bader's analysis of the density", "program": "our DFT code", "known_error": "In our tests on over 100 crystals, our DFT code's and VASP's mean charges of an element differed by 0.01 e in the median, and by about 0.3 e at most, in perchlorates, where our DFT code's match a calculation with all the electrons."}, "notes": ["Sites are numbered by element in the order of the structure's list, and are given only where an element's atoms differ by 0.05 e or more.", "A Bader charge is not an oxidation state: in a salt it's usually smaller, and in an alloy it also counts how the atoms share the space.", "Our own script averages the atoms' charges, and gives any maximum of the density on a bond between two like atoms of a non-metal or metalloid to those atoms.", "The remaining notes are on the crystal's structure and ground state.", "In our tests on ten oxides and oxychlorides of divalent Cu, the gap in r²SCAN with a U missed measured ones by 0.4 eV on average, and was from 1.0 too narrow to 0.4 too wide.", "r²SCAN+U can choose the wrong magnetic order, or give one to a crystal that really has none.", "Where Cu is beyond divalent, the gap and the moments can be false: r²SCAN with a U gave both to LaCuO₃, whose films are paramagnetic metals (Wang et al., arXiv:2504.07369, 2025)."], "caution": "The crystal's structure or ground state is in some doubt; see the notes after the results.", "structure": {"cell": {"a": 7.812, "b": 9.593, "c": 9.596, "alpha": 60.22, "beta": 89.84, "gamma": 89.97}, "sites": [["Sr", "1a", 0, 0, 0], ["Sr", "1a", 0, 0.3545, 0.2871], ["Sr", "1a", 0.2439, 0.0282, 0.3115], ["Sr", "1a", 0.2489, 0.3064, 0.6658], ["Sr", "1a", 0.2542, 0.6618, 0.957], ["Sr", "1a", 0.4998, 0.9718, 0.9714], ["Sr", "1a", 0.5022, 0.3354, 0.3332], ["Sr", "1a", 0.5032, 0.6849, 0.6261], ["Sr", "1a", 0.7468, 0.6632, 0.9832], ["Sr", "1a", 0.7487, 0.3403, 0.6341], ["Sr", "1a", 0.7525, 0.9949, 0.3105], ["Sr", "1a", 0.992, 0.6376, 0.6453], ["Cu", "1a", 0.0089, 0.9442, 0.6941], ["Cu", "1a", 0.2492, 0.6678, 0.3649], ["Cu", "1a", 0.4897, 0.279, 0.0303], ["Mn", "1a", 0.155, 0.3368, 0.9677], ["Mn", "1a", 0.3447, 0.0047, 0.6365], ["Mn", "1a", 0.5859, 0.6695, 0.3027], ["Mn", "1a", 0.6755, 0.0096, 0.6326], ["Mn", "1a", 0.8241, 0.3371, 0.968], ["Mn", "1a", 0.9132, 0.6702, 0.2993], ["O", "1a", 0.0276, 0.6771, 0.1281], ["O", "1a", 0.0573, 0.5103, 0.4562], ["O", "1a", 0.0573, 0.8225, 0.3109], ["O", "1a", 0.2002, 0.8538, 0.6257], ["O", "1a", 0.2029, 0.9853, 0.8054], ["O", "1a", 0.224, 0.1778, 0.4809], ["O", "1a", 0.274, 0.4928, 0.7952], ["O", "1a", 0.2979, 0.1682, 0.9873], ["O", "1a", 0.2982, 0.3483, 0.1196], ["O", "1a", 0.4386, 0.8262, 0.3018], ["O", "1a", 0.4442, 0.5149, 0.4674], ["O", "1a", 0.4705, 0.6594, 0.1403], ["O", "1a", 0.5072, 0.0123, 0.4785], ["O", "1a", 0.5073, 0.1465, 0.6603], ["O", "1a", 0.5092, 0.8397, 0.7846], ["O", "1a", 0.6797, 0.35, 0.1147], ["O", "1a", 0.6807, 0.1748, 0.9832], ["O", "1a", 0.7135, 0.4942, 0.797], ["O", "1a", 0.7482, 0.8251, 0.1561], ["O", "1a", 0.7491, 0.6725, 0.4548], ["O", "1a", 0.7511, 0.5174, 0.3093], ["O", "1a", 0.7852, 0.181, 0.4755], ["O", "1a", 0.8175, 0.9958, 0.7947], ["O", "1a", 0.8208, 0.8634, 0.6185], ["O", "1a", 0.9903, 0.1848, 0.137], ["O", "1a", 0.9917, 0.311, 0.8284], ["O", "1a", 0.9924, 0.4911, 0.9624]], "relaxed_in": "r²SCAN+U (U = 3 eV on Cu and 1.7 eV on Mn)", "starting_structure": "a calculated one from the Materials Project"}, "values": {"mean_charges_e": {"Sr": 1.61, "Cu": 1.06, "Mn": 1.94, "O": -1.27}, "charges_of_unlike_sites_e": {"O1": -1.29, "O2": -1.27, "O3": -1.27, "O4": -1.25, "O5": -1.27, "O6": -1.29, "O7": -1.28, "O8": -1.27, "O9": -1.26, "O10": -1.26, "O11": -1.27, "O12": -1.3, "O13": -1.28, "O14": -1.28, "O15": -1.31, "O16": -1.23, "O17": -1.24, "O18": -1.26, "O19": -1.25, "O20": -1.27, "O21": -1.23, "O22": -1.25, "O23": -1.24, "O24": -1.23, "O25": -1.32, "O26": -1.29, "O27": -1.26}, "mean_basin_volumes_Å3": {"Sr": 16.1, "Cu": 11.5, "Mn": 6.5, "O": 13.2}}, "ground_state": {"method": "r²SCAN+U", "program": "our DFT code", "energy_above_hull_meV_per_atom": 0, "magnetic_order": "ferrimagnetic", "kind_of_order_is_decided_in_this_method": false}, "notes_on_the_results": {"notes": ["The remaining notes are on the crystal's structure and ground state.", "The magnetic order is undecided, since the lowest states are too close to rank with confidence.", "The gap depends on the order: in r²SCAN+U and on the same k-points, another state, with opposed spins and no net moment, has a gap that is 0.08 eV wider."]}, "run_times": {"this_property": ["Our DFT code, r²SCAN+U single point with Bader charges (48 atoms, 64 k-points, spin-polarised): 4.0 min on 16 vCPUs (AMD EPYC)."]}}